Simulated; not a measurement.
{"formula": "CrSeBr", "space_group": "Pmmn", "property": "one free layer's structure and bands, and the energy to peel it off the crystal", "method": {"name": "r²SCAN+rVV10, with HSE06 for the gap that is marked so", "program": "dft", "known_error": "Layers with moments or a Hubbard U are all but untested against measurement, and in our tests of r²SCAN+rVV10 on others its exfoliation energies lay within the wide scatter of measurements for three crystals and 35% under the one measurement for a fourth, the gaps of 11 monolayers were on average a fifth narrower than tunnelling spectra give on a substrate (which itself narrows them), and the ionisation energies of three dichalcogenides were within 0.15 eV of the usual values on a substrate, so that with the narrow gaps their affinities came out 0.4 to 0.6 eV too large, while wide-gap BN's ionisation energy was 1.5 eV too small. Those tests were all without HSE06."}, "notes": ["X lies along the layer's a, and Y along its b.", "The layer's values leave out spin–orbit coupling.", "The free layer keeps the order of spins that it has within the crystal, and no other was tried.", "The shortest contact between the crystal's layers is Br–Br.", "The layer was relaxed with about 14 Å of vacuum between its images, keeping its symmetry, and wasn't tested for distortions or unstable vibrations. Its cell is converged to about 0.3% by its stress, with any steps made between relaxations in fixed cells.", "The space group and the ground state are the bulk crystal's, as are the sizes of the errors in the later notes, though their warnings about the method hold for the layer too.", "The remaining notes are on the crystal's structure and ground state.", "Without a U, the gap in r²SCAN+rVV10 of a compound with moments on an open d shell can be several times too narrow.", "r²SCAN+rVV10 can choose the wrong magnetic order, or give one to a crystal that really has none."], "caution": "Some of these results are doubtful; see the notes after them.", "values": {"exfoliation_energy_meV_per_Å2": 15.7, "exfoliation_energy_meV_per_atom": 48, "layer_band_gap_eV": 0.67, "layer_gap_is_direct": null, "layer_least_direct_gap_within_one_spin_eV": 0.73, "layer_least_direct_gap_at": "Γ", "layer_band_gap_hse06_eV": 1.19, "layer_ionisation_energy_eV": 6.33, "layer_electron_affinity_eV": 5.66, "layer_magnetic_order": "ferromagnetic", "layer_net_moment_μB_per_formula_unit": 3.0, "layer_thickness_between_outermost_nuclei_Å": 5.68, "layer_strain_when_freed_percent": -0.3, "layer_spacing_in_the_crystal_Å": 7.79, "shortest_contact_between_layers_Å": 3.78}, "structure": {"free_layer": {"layer_group_in_its_standard_setting": "pmmn", "cell": {"a": 3.602, "b": 5.017, "gamma": 90.0}, "columns": ["element", "x", "y", "height_Å", "moment_within_its_sphere_μB"], "atoms": [["Cr", 0.75, 0.75, -1.079, 2.9], ["Cr", 0.25, 0.25, 1.079, 2.9], ["Se", 0.75, 0.25, -0.664, -0.15], ["Se", 0.25, 0.75, 0.664, -0.15], ["Br", 0.25, 0.75, -2.838, -0.01], ["Br", 0.75, 0.25, 2.838, -0.01]], "relaxed_in": "r²SCAN+rVV10"}, "bulk_crystal": {"origin_choice": 2, "cell": {"a": 3.613, "b": 5.032, "c": 7.791}, "sites": [["Cr", "2a", 0.25, 0.25, 0.1367], ["Se", "2b", 0.25, 0.75, 0.0866], ["Br", "2b", 0.25, 0.75, 0.639]], "relaxed_in": "r²SCAN+rVV10", "starting_structure": "a calculated one, made by putting other elements into a structure from the Materials Project or the Crystallography Open Database and relaxing it with the learned potential PET-OMat"}}, "ground_state": {"method": "r²SCAN+rVV10", "program": "dft", "energy_above_hull_meV_per_atom": 9, "magnetic_order": "ferromagnetic", "kind_of_order_is_decided_in_this_method": false}, "notes_on_the_results": {"notes": ["The layer's gap comes out indirect, with its valence top at Γ and its conduction bottom at X, but by under 0.1 eV, too little for the method to settle.", "In HSE06, by the DFT code, at the same positions and without spin–orbit coupling, the layer's gap is 1.19 eV. The crystal's gap in HSE06 is 1.06 eV.", "The remaining notes are on the crystal's structure and ground state.", "The crystal lies 9 meV per atom above another structure of this formula, one from our own calculations in space group P3m1.", "The magnetic order is undecided, since the lowest states are too close to rank with confidence.", "The gap depends on the order: in r²SCAN+rVV10 and on the same k-points, another state, with opposed spins and no net moment, has a gap that is 0.15 eV wider."]}, "run_times": {"this_property": ["r²SCAN+rVV10 single point, 3 runs (6 atoms, spin-polarised): from 19 s (270 k-points) to 39 s (54 k-points, cell with vacuum) on 4 vCPUs (Intel Xeon), summing to 84 s.", "r²SCAN+rVV10 single point, 2 runs (6 atoms, 270 k-points, spin-polarised): 7 to 17 s each on 16 vCPUs (Intel Xeon).", "r²SCAN+rVV10 relaxation in a fixed cell, 4 runs (6 atoms, 54 k-points, spin-polarised, cell with vacuum): from 8 s to 20 s (both of those: 4 steps) on 16 vCPUs (Intel Xeon), summing to 50 s.", "r²SCAN+rVV10 single point with band energies (6 atoms, 54 k-points, bands at 94 k-points, spin-polarised, cell with vacuum): 15 s on 16 vCPUs (Intel Xeon).", "r²SCAN+rVV10 single point with band energies (6 atoms, 54 k-points, bands at 15 k-points, spin-polarised, cell with vacuum): 26 s on 4 vCPUs (Intel Xeon).", "HSE06 single point with band energies (6 atoms, 24 k-points, bands at 1 k-point, spin-polarised, cell with vacuum): 27 s on 16 vCPUs (Intel Xeon).", "HSE06 single point with band energies (6 atoms, 64 k-points, bands at 2 k-points, spin-polarised): 32 s on 16 vCPUs (AMD EPYC).", "Together these used 47 vCPU-minutes."]}}